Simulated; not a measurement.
{"formula": "Mn3O4", "space_group": "I4_1/amd", "property": "the elastic constants, and the bulk, shear and Young's moduli", "method": {"name": "small strains, starting from the crystal as relaxed in rVV10", "program": "VASP 6.6.1", "run_in": "rVV10", "as_run": ["VASP strained the relaxed crystal, in rVV10."], "by_quantity": ["bulk modulus: rVV10, Hill's mean"], "in_general": "The cell is strained slightly along each independent direction, its atoms are relaxed, and the elastic constants are read from the stresses, in the ground state's own method and magnetic order. The moduli are Hill's means for a dense polycrystal at 0 K. They say how a perfect crystal gives at first, and nothing of when it yields or breaks. Our DFT code, VASP or ABINIT gives the forces and stresses, and our own scripts fit the constants to them. Outside our DFT code they also relax the atoms, and they correct VASP's stress for its cutoff."}, "notes": ["VASP strained the relaxed crystal, in rVV10."], "structure": {"origin_choice": 2, "cell": {"a": 5.785, "c": 9.483}, "sites": [["Mn", "4a", 0, 0.75, 0.125], ["Mn", "8d", 0, 0, 0.5], ["O", "16h", 0, 0.0252, 0.2553]], "relaxed_in": "rVV10", "starting_structure": "a measured one from the Crystallography Open Database"}, "values": {"bulk_modulus_in_GPa": 127, "shear_modulus_in_GPa": 41, "Young's_modulus_in_GPa": 112}, "notes_on_the_results": {"notes": ["Elastic constants in GPa (atoms relaxed under strains of about 1%, x along a and y in the plane of a and b, averaged over magnetic domains): C₁₁ = 237, C₁₂ = 91.3, C₁₃ = 95.3, C₃₃ = 142, C₄₄ = 41.6, C₆₆ = 25.9.", "A polycrystal, by Hill's mean: bulk modulus 127 GPa, shear modulus 41.5 GPa, Young's modulus 112 GPa, Poisson's ratio 0.35."]}, "run_times": {"this_calculation": ["The learned potential PET-OMat, finite-difference Hessian to precondition DFT's relaxation, 7 runs (14 atoms): 10 to 17 s each on 4 vCPUs (Intel Xeon), summing to 83 s.", "VASP, rVV10 relaxation in a fixed cell for the elastic constants, 7 runs (14 atoms, 7×7×7 k-mesh, spin-polarised): from 11 min (2 steps) to 37 min (4 steps) on 16 vCPUs, summing to 3.0 h.", "Together these used 48 vCPU-hours."]}}